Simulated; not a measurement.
{"formula": "Sr2MgAsP", "space_group": "Cmc2_1", "property": "spin–orbit splittings at the band edges", "method": {"name": "r²SCAN with spin–orbit coupling", "program": "dft", "known_error": "In our tests on 11 semiconductors with no atom heavier than tellurium, r²SCAN's split-off energies were typically 5% under the measured ones (in Carrier and Wei, arXiv:cond-mat/0403409), while its gaps are usually too narrow, and its spin splittings have had only one test against measurement (Sakano et al., arXiv:1205.3005)."}, "notes": ["The bands, and so the gap, were made self-consistent with spin–orbit coupling, with no atom moved.", "Coordinates of k are in the reciprocal axes of the conventional cell.", "The remaining notes are on the crystal's structure and ground state.", "The gap in r²SCAN+rVV10 is typically 20 to 30% too narrow, by our tests."], "structure": {"cell": {"a": 4.393, "b": 16.677, "c": 7.501}, "sites": [["Sr", "4a", 0, 0.0354, 0], ["Sr", "4a", 0, 0.2008, 0.3241], ["Mg", "4a", 0, 0.4062, 0.1461], ["As", "4a", 0, 0.1717, 0.7322], ["P", "4a", 0, 0.4426, 0.7973]], "relaxed_in": "r²SCAN+rVV10", "starting_structure": "a calculated one from the Open Quantum Materials Database"}, "values": {"r²SCAN_gap_without_the_coupling_eV": 1.66, "r²SCAN_gap_with_the_coupling_eV": 1.63, "valence_top_at": "near k = (0.01, 0.01, 0)", "conduction_bottom_at": "zone-boundary point k = (0, 1, 0)", "valence_split_off_energy_eV": 0.11, "valence_spin_splitting_meV": 6, "valence_spin_splitting_coefficient_α_eV_Å": 0.31, "conduction_spin_splitting_meV": 0, "conduction_spin_splitting_coefficient_α_eV_Å": "under 0.05"}, "ground_state": {"method": "r²SCAN+rVV10", "program": "dft", "energy_above_hull_meV_per_atom": 10, "magnetic_order": "none"}, "notes_on_the_results": {"notes": ["Without the coupling, the valence edge at Γ has three levels within 66 meV. With it, the second pair of levels there lies 50 meV lower than the first, and the third 146 meV lower. That fits one threefold level which the crystal field has split, with a split-off energy of 112 meV, though the levels' orbitals weren't examined.", "Without the coupling, the conduction edge isn't a threefold level that lies clear of the other bands, so it gets no split-off energy.", "Spins at the valence edge: the band's two branches lie 6.1 meV apart. The edge lies 0.010 Å⁻¹ from Γ, where time reversal makes them meet, and 1.6 meV higher than the band there. Near Γ they part by 2αk, with a linear coefficient α of 0.31 eV Å along [1 0 0] and next to nothing across it. The spins keep mostly to one axis, along [0 1 0]. Their component along it makes up 99% of their squared length, with each direction of k weighted by its splitting squared. Rashba's pattern makes up 39% of the spins' squared length, with the same weights.", "Spins at the conduction edge: the band's two branches lie within 1 meV of each other. Near the zone-boundary point k = (0, 1, 0) they have no splitting that is linear in k, or one with a coefficient under 0.05 eV Å. The fit gives about 0.013, which is too small to be resolved here.", "The remaining notes are on the crystal's structure and ground state.", "The crystal lies 10 meV per atom above another structure of this formula, one from OQMD in space group Cmc2_1 too but with its atoms arranged differently."]}, "run_times": {"this_property": ["r²SCAN single point, 2 runs (10 atoms): 10 s (40 k-points) and 19 s (160 k-points) on 4 vCPUs (AMD EPYC).", "r²SCAN single point with band energies, 5 runs (10 atoms, 40 k-points): from 12 s (bands at 7 k-points) to 27 s (bands at 66 k-points) on 4 vCPUs (AMD EPYC), summing to 81 s.", "r²SCAN+SOC single point with band energies (10 atoms, 40 k-points, with a search for the band edges over many further k-points): 35 s on 16 vCPUs (AMD EPYC).", "Together these used 17 vCPU-minutes."]}}